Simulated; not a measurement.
{"formula": "GeSiO4", "space_group": "P3_121", "property": "pair of antisites", "of": {"defect": "Ge and Si on each other's sites", "charge": 0}, "method": {"name": "r²SCAN supercell, relaxed in a fixed cell", "program": "dft", "known_error": "It wasn't checked against measurement; in seven tests a larger cell changed it by up to 0.34 eV, and may change it by more where the two atoms aren't neighbours or leave their sites."}, "notes": ["Two nearby atoms of unlike elements, from among Ge and Si, were exchanged in a supercell of 126 atoms that repeats every 12.1 Å, and all atoms were relaxed in the fixed cell.", "Only the neutral defect was calculated, though in a crystal with a gap a charged one may cost less.", "The remaining notes are on the crystal's structure and ground state.", "The gap in r²SCAN is typically 20 to 30% too narrow, by our tests."], "structure": {"cell": {"a": 4.95, "c": 11.063}, "sites": [["Ge", "3a", 0.4577, 0, "1/3"], ["Si", "3b", 0.4588, 0, "5/6"], ["O", "6c", 0.1063, 0.7015, 0.2791], ["O", "6c", 0.1254, 0.7195, 0.7867]], "relaxed_in": "r²SCAN", "starting_structure": "an ordered model of a disordered alloy, made by putting other elements into a structure from the Materials Project or the Crystallography Open Database and relaxing it with the learned potential PET-OMat"}, "values": {"energy_to_exchange_two_nearby_atoms_eV": -0.03}, "ground_state": {"method": "r²SCAN", "program": "dft", "energy_above_hull_meV_per_atom": 41, "magnetic_order": "none"}, "notes_on_the_results": {"notes": ["The pair is Ge–Si (3.10 Å), whose exchange takes −0.03 eV. Since that is below zero, the crystal is lower with some atoms exchanged than in this order.", "The mean distance to the atoms that were nearest to each site goes from 1.74 to 1.62 Å with Si on Ge's site (4 O) and from 1.62 to 1.74 Å with Ge on Si's site (4 O).", "The crystal's gap in r²SCAN is 5.27 eV, and the swap leaves no level deep in it, and no free electrons or holes.", "A learned potential (PET-OMat) gave DFT its first guess, and found no other low minimum by pushing the atoms around this pair, leaving aside any in which it goes back."]}, "run_times": {"this_property": ["The learned potential PET-OMat, relaxations of a supercell with an antisite pair (126 atoms, 1 defect position): 73 s on 16 vCPUs (Intel Xeon).", "r²SCAN relaxation in a fixed cell, 2 runs (126 atoms, 4 k-points): 25 s (4 steps) and 43 s (6 steps) on 16 vCPUs (AMD EPYC).", "r²SCAN single point, 4 runs: from 9 s (18 atoms, 84 k-points) to 58 s (126 atoms, 12 k-points) on 16 vCPUs (AMD EPYC), summing to 2.6 min.", "r²SCAN single point (18 atoms, 28 k-points): 13 s on 4 vCPUs (AMD EPYC).", "Together these used 80 vCPU-minutes.", "Its runs, timed or not, include those on the perfect crystal."]}}